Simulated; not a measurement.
{"formula": "Cu6Hg3As4S12", "space_group": "R3", "property": "point defect", "of": {"defect": "Hg on Cu's site", "site": ["Cu", "9b", 0.0347, 0.5964, 0]}, "method": {"name": "r²SCAN supercell at one k-point, searched from several starting structures in PBEsol, corrected for its size, and set against HSE06's band edges", "program": "VASP 6.6.1, with our DFT code for the band edges and the permittivity, and pydefect 0.10.1 for the correction"}, "notes": ["Only the nearest neighbours are listed, so longer bonds may be left out.", "The remaining notes are on the crystal's structure and ground state.", "r²SCAN puts Cu's and Ag's filled d levels too high, so such a compound's gap is typically 0.6 to 1.1 eV too narrow, and can close."], "caution": "Some of these results are doubtful; see the notes after them.", "values": {"stable_charges": null, "transition_levels": null, "formation_energy_with_fermi_level_at_valence_band_top_eV": null, "formation_energy_with_fermi_level_in_mid_gap_eV": null}, "structure": {"cell": {"a": 13.78, "c": 9.332}, "sites": [["Cu", "9b", 0.0347, 0.5964, 0], ["Cu", "9b", 0.0515, 0.1551, 0.6728], ["Hg", "9b", 0.109, 0.3638, 0.9971], ["As", "3a", 0, 0, 0.3093], ["As", "9b", 0.1698, 0.1164, 0.9906], ["S", "9b", 0.0386, 0.6099, 0.754], ["S", "9b", 0.0588, 0.1665, 0.4266], ["S", "9b", 0.11, 0.3448, 0.7197], ["S", "9b", 0.1933, 0.1295, 0.7486]], "relaxed_in": "r²SCAN", "starting_structure": "a measured one from the Crystallography Open Database"}, "ground_state": {"method": "r²SCAN", "program": "our DFT code", "energy_above_hull_meV_per_atom": 29, "magnetic_order": "none"}, "notes_on_the_results": {"notes": ["Charges from +1 to −3 were calculated, in a supercell of 50 atoms whose images lie 10.1 Å apart. There, at one mean-value k-point, away from Γ, VASP relaxed 21 defect structures with PBEsol, and then, with r²SCAN, the best at each charge that the defect held. A relaxation stops, often at its first step in the second functional, once it is predicted to gain under 4 meV more in the first or 8 meV in the second, and that gain is counted. One that runs out of steps may have up to 50 meV left. The size correction (after Kumagai and Oba) uses a static permittivity of 15.3 to 15.5 by axis, from our DFT code's perturbation theory with r²SCAN. That functional gives this crystal a direct gap of only 0.53 eV, so the permittivity is a rough one, from a coarse k-mesh that avoids the points of high symmetry. Of two sites it is on the one that is lowest at a charge of +1, by 0.07 eV in PBEsol. Its other charges were started only there, and on another site its levels may differ.", "The band edges are HSE06's, by our DFT code, 1.2 eV apart. Aligned by the mean electrostatic potential, HSE06's valence-band top lies 0.53 eV below r²SCAN's, and its conduction-band bottom 0.17 eV above r²SCAN's, whose gap is 0.54 eV with the supercell's settings. These values leave out spin–orbit coupling, which hardly changes the ground state's gap. Unless it is said below, a deep level stays put while those edges move, so its depth changes by that edge's shift.", "The defect's levels aren't settled, since at a charge of −3 the whole cell rearranged. Started from the same rearrangement, the perfect supercell gains nothing that matters in PBEsol, so the rearrangement is the defect's own, and reaches too far for this cell.", "The study goes on without counting those runs of the defect, so none of the numbers below is settled. That leaves no calculated state at a charge of −3, though one there may be stable. It may lie far lower, so any formation energy below may be far too high, and any charge beyond those that were calculated is a guess. As the Fermi level rises through the gap, the defect's charge goes from +1 to −1. (+1/−1) lies 1.03 eV above the valence-band top and 0.22 eV below the conduction-band bottom. It takes more than one electron at once (negative U), and there the charge 0 lies 0.16 eV higher.", "At a charge of +1, it has 4 S at 2.55 Å, where Cu had 4 S at 2.30 Å. At a charge of −1, it has 4 S at 2.43 to 2.61 Å, where Cu had 4 S at 2.30 Å.", "Formation energy, not settled: 0.70 eV with the Fermi level in mid-gap (0.08 eV at the valence-band top and 0.88 eV at the conduction-band bottom), under the conditions of growth that favour the defect most, with chemical potentials, counted from the elements at 0 K, of −0.14 eV for Hg and −0.45 eV for Cu, in equilibrium with elemental As, solid As₄S₄ from the Materials Project, solid HgS from the Materials Project and solid Cu₉As₄S₁₂ (structure by analogy). These energies put the crystal 29 meV per atom above its competing phases of other formulas, which is within the functional's error, so it is taken as level with them, which narrows the chemical potentials' range or fixes them.", "At a charge of −1 the defect can capture a hole from the valence-band top, which frees 0.87 eV. Its luminescence isn't settled, since its levels aren't, so these numbers are only for information. The atoms then move, by 4.8 amu^½ Å in mass-weighted distance, and give 0.24 eV to phonons, so the emission peaks at 0.63 eV. Of that relaxation, 0.04 eV is the correction for the cell's size, mostly for the ions' polarisation beyond it. The motion and its forces are only those within the cell. By the forces that set off that motion, the phonons' mean energy is 18 meV, and so the Huang–Rhys factor is 14. That makes the band 0.16 eV wide at half its height in the cold, and 0.27 eV at 300 K. The two states' parabolas cross 0.40 eV up, which is the classical barrier to capture without light. Any error in HSE06's gap passes into these energies. This capture is at the level (0/−1), 0.87 eV above the valence-band top and 0.38 eV below the conduction-band bottom. That isn't among the levels above, since the state at a charge of 0 misses being stable by 0.16 eV where it comes nearest. In that state, with one unpaired electron and 64% of the atoms' spin on two As and two S, it has 4 S at 2.46 to 2.60 Å, where Cu had 4 S at 2.30 Å.", "These further numbers aren't settled. A state at a charge of −3 isn't counted, since the whole cell rearranged. If it is counted, then by r²SCAN's own states, at +1, 0, −1, −2 and −3, (−1/−3) lies 0.04 eV below the conduction-band bottom."], "on_the_method": {"known_error": "This sort of defect wasn't checked systematically, but donors' levels deeper than 0.1 eV were 0.4 eV from measured ones on average, and anion vacancies' 0.6 eV; formation energies were 0.5 eV off for Schottky and Frenkel pairs, nearly all in halides, and a like calculation of neutral oxygen vacancies was 0.8 eV off."}}, "run_times": {"this_property": ["Our DFT code, HSE06 single point with band energies (25 atoms, 28 k-points, bands at 2 k-points): 4.8 min on 16 vCPUs (AMD EPYC).", "Our DFT code, r²SCAN single point with band energies (25 atoms, 54 k-points, bands at 4 k-points): 15 s on 16 vCPUs (AMD EPYC).", "Our DFT code, r²SCAN DFPT permittivity and Born charges with their ground state (25 atoms, 3×3×3 k-mesh): 11 min on 16 vCPUs (AMD EPYC).", "Our DFT code, r²SCAN DFPT Γ-point phonons with their ground state (25 atoms, 3×3×3 k-mesh): 2.9 min on 16 vCPUs (AMD EPYC).", "pydefect, finite-size charge corrections, 28 runs: 2 to 4 s each on 4 vCPUs (AMD EPYC), summing to 75 s.", "Its runs, timed or not, include those on the perfect crystal, and any on an element, but not those behind its hull of competing phases."]}}